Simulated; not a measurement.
{"formula": "Hf4CN3", "space_group": "R-3m", "property": "optical response and colour of a metal", "method": {"name": "r²SCAN", "program": "dft", "known_error": "In our tests on 21 metals, its reflectance near 633 nm missed the measured one by 4 percentage points in the median, but by 19 to 28 in copper, TiN and AuAl₂, and in an earlier test by 38 in VN."}, "notes": ["The spectrum is that of independent particles, without local fields or spin–orbit coupling. The free electrons' damping isn't calculated, but taken as 0.1 eV. The transitions between bands are smeared by 0.1 eV, and their lifetimes, which would smooth peaks and dips, are left out.", "A reflectance is a flat surface's at normal incidence, and the colour is that of its mirror reflection in daylight. They and ε are means over polarisations. The film is free-standing and has that mean ε, and the sunlight is AM1.5G. The sphere is far smaller than the wavelength, and a value for a range is a mean over photon energy.", "The lowest plasmon is taken as the first energy at which ε₁ rises through zero with an ε₂ under 2, or under 5 if that zero is sharp. The strongest peak of energy loss can lie far higher. Over 8 eV ε₁ often grazes zero, so the plasmon can be many eV wide, and another zero could have counted. Its energy hasn't been tested against measurement."], "caution": "The crystal's structure or ground state is in some doubt; see the notes after the results.", "values": {"unscreened_plasma_energy_of_free_electrons_eV": 7.44, "least_unscreened_plasma_energy_over_polarisations_eV": 6.33, "polarisation_of_plasmon_and_onset": "across c", "lowest_plasmon_eV": 19.3, "interband_onset_eV": null, "reflectance_percent": {"450 nm": 31, "550 nm": 83, "633 nm": 92, "650 nm": 92}, "permittivity_at_633_nm": {"ε1": -11, "ε2": 1.8}, "interband_ε2": {"0.5 eV": 30, "0.75 eV": 41, "1 eV": 11, "1.25 eV": 4.6, "1.5 eV": 2.4, "2 eV": 1.0, "3 eV": 2.3, "5 eV": 5.2}, "plasmonic_quality_−ε1/ε2_at_633_nm": 6.1, "colour_CIELAB": {"L*": 92, "a*": -7, "b*": 44, "C*": 45}, "sunlight_absorbed_by_an_opaque_piece_percent": 20, "daylight_through_a_10_nm_film_percent": 73, "width_of_hyperbolic_range_eV": 0.0, "absorption_of_a_small_sphere_in_water_um2_per_um3": {"400 to 700 nm": 53, "700 to 1350 nm": 1.1}, "mean_interband_ε2_from_800_to_2500_nm": 17}, "structure": {"cell": {"a": 3.223, "c": 31.563}, "sites": [["Hf", "6c", 0, 0, 0.1258], ["Hf", "6c", 0, 0, 0.3743], ["C", "3a", 0, 0, 0], ["N", "3b", 0, 0, 0.5], ["N", "6c", 0, 0, 0.2484]], "relaxed_in": "r²SCAN", "starting_structure": "a calculated one from the Materials Project"}, "ground_state": {"method": "r²SCAN", "program": "dft", "energy_above_hull_meV_per_atom": 23, "magnetic_order": "none"}, "notes_on_the_results": {"notes": ["The free electrons' plasma energy is 7.44 eV (7.9 across c and 6.3 along c). The plasmon is given for light polarised across c, where the crystal conducts best. That polarisation's ε₁ first rises through zero at 2.90 eV, but with an ε₂ of 2.6 that is too damped to count as a plasmon. With such a loss a zero counts only if its width is under a fifth of its energy, and this one's width is 1.45 eV. The lowest zero that is sharp, or has little loss, is the plasmon at 19.30 eV.", "For light polarised across c, the ε₂ of the transitions between bands is already over 1 at 0.3 eV, the lowest energy that is looked at, so no onset is given. But it falls under 1 higher up. Counting only energies below 5 eV, it stays there longest from 1.58 eV, and that stretch ends at 2.28 eV. A clear window, in which it stays under 1 just above the plasmon, is looked for only where the plasmon lies under 5 eV.", "At 633 nm, depending on the polarisation, it reflects 93% across c and 90% along c, a contrast of 3 points.", "Between 0.5 and 5 eV, a small sphere of it in water absorbs with its most prominent peak at 2.44 eV, where its cross-section for each volume is 161 μm² per μm³ and ε is −3.4 + 1.6i for the polarisation that absorbs most. The sphere's plasmon needs ε₁ near −3.5 and a small ε₂.", "The remaining notes are on the crystal's structure and ground state.", "Another structure of this formula, one from Alexandria in space group Pm-3m, lies 10 meV per atom below the crystal."]}, "run_times": {"this_property": ["r²SCAN single point with independent-particle optics (8 atoms, 675 k-points, 52 empty bands): 14 min on 4 vCPUs (AMD EPYC)."]}}